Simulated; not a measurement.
{"formula": "SrZrRh2", "space_group": "P4/mmm", "property": "optical response and colour of a metal", "method": {"name": "r²SCAN", "program": "dft", "known_error": "In our tests on 21 metals, its reflectance near 633 nm missed the measured one by 4 percentage points in the median, but by 19 to 28 in copper, TiN and AuAl₂, and in an earlier test by 38 in VN."}, "notes": ["The spectrum is that of independent particles, without local fields or spin–orbit coupling. The free electrons' damping isn't calculated, but taken as 0.1 eV. The transitions between bands are smeared by 0.1 eV, and their lifetimes, which would smooth peaks and dips, are left out.", "A reflectance is a flat surface's at normal incidence, and the colour is that of its mirror reflection in daylight. They and ε are means over polarisations. The film is free-standing and has that mean ε, and the sunlight is AM1.5G. The sphere is far smaller than the wavelength, and a value for a range is a mean over photon energy.", "The lowest plasmon is taken as the first energy at which ε₁ rises through zero with an ε₂ under 2, or under 5 if that zero is sharp. The strongest peak of energy loss can lie far higher. Over 8 eV ε₁ often grazes zero, so the plasmon can be many eV wide, and another zero could have counted. Its energy hasn't been tested against measurement."], "structure": {"cell": {"a": 3.313, "c": 7.4}, "sites": [["Sr", "1a", 0, 0, 0], ["Zr", "1b", 0, 0, 0.5], ["Rh", "2h", 0.5, 0.5, 0.2996]], "relaxed_in": "r²SCAN", "starting_structure": "a calculated one from the Alexandria database"}, "values": {"unscreened_plasma_energy_of_free_electrons_eV": 4.13, "polarisation_of_plasmon_and_onset": "none, as they are those of the mean ε", "lowest_plasmon_eV": 10.88, "interband_onset_eV": null, "reflectance_percent": {"450 nm": 41, "550 nm": 44, "633 nm": 50, "650 nm": 51}, "permittivity_at_633_nm": {"ε1": -1.3, "ε2": 13}, "interband_ε2": {"0.5 eV": 94, "0.75 eV": 46, "1 eV": 32, "1.25 eV": 20, "1.5 eV": 18, "2 eV": 12, "3 eV": 11, "5 eV": 9.8}, "plasmonic_quality_−ε1/ε2_at_633_nm": 0.11, "colour_CIELAB": {"L*": 73, "a*": 2, "b*": 4, "C*": 4}, "sunlight_absorbed_by_an_opaque_piece_percent": 43, "daylight_through_a_10_nm_film_percent": 34, "width_of_hyperbolic_range_eV": 0.0, "absorption_of_a_small_sphere_in_water_um2_per_um3": {"400 to 700 nm": 19, "700 to 1350 nm": 6.8}, "mean_interband_ε2_from_800_to_2500_nm": 37}, "ground_state": {"method": "r²SCAN", "program": "dft", "energy_above_hull_meV_per_atom": 48, "magnetic_order": "none"}, "notes_on_the_results": {"notes": ["The free electrons' plasma energy is 4.13 eV (4.1 across c and 4.2 along c). The mean ε₁ first rises through zero at 2.06 eV, but with an ε₂ of 12 that is too damped to count as a plasmon. The lowest zero that is sharp, or has little loss, is the plasmon at 10.88 eV.", "Up to 8 eV, the mean ε₂ of the transitions between bands has a local peak of 99 at 0.4 eV. It is already over 1 at 0.3 eV, the lowest energy that is looked at, so no onset is given. A clear window, in which it stays under 1 just above the plasmon, is looked for only where the plasmon lies under 5 eV.", "At 633 nm, by axis, ε is −3.7 + 12i across c and 3.3 + 14i along c. Depending on the polarisation, it reflects 53% across c and 44% along c, a contrast of 8 points by the unrounded values.", "The absorption of a small sphere of it in water has no strong, clear peak between 0.5 and 5 eV, but rises to 55 μm² per μm³ by 5 eV. The sphere's plasmon needs ε₁ near −3.5 and a small ε₂.", "From 2.52 eV to 3.36 eV, ε₁ is negative for one polarisation and positive for another, and that is the widest of several such stretches. But to count as hyperbolic it has to be larger in size than ε₂ in both, and no such range is 0.05 eV wide. Within that stretch it comes nearest at 2.70 eV, where ε is 2.1 + 9.2i across c and −3.0 + 14i along c."]}, "run_times": {"this_property": ["r²SCAN single point with independent-particle optics (4 atoms, 648 k-points, 324-point k-mesh for the optics, 73 bands, k·p interpolation between the k-points): 25 s on 4 vCPUs (AMD EPYC)."]}}